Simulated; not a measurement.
{"formula": "SrP3", "space_group": "C2/m", "property": "Seebeck coefficient against doping and temperature", "of": {"carriers": "holes"}, "method": {"name": "Boltzmann equation at a constant relaxation time, on r²SCAN's bands with spin–orbit coupling", "program": "The DFT code and BoltzTraP2 26.3.1", "known_error": "In our tests on six undoped semimetals at 300 K, it had the wrong sign in four, and missed the measured coefficients by 9 to 177 μV/K. In later tests with the DFT code on ScAs and WSi₂, whose bands overlap by over 1 eV, it had the right signs, and missed their small coefficients by up to 7 μV/K. In our tests on 18 doped crystals with gaps under 1 eV in r²SCAN, it missed 76 measured coefficients by 24 μV/K in the median, and nine in ten by under 100."}, "notes": ["BoltzTraP2 interpolated the bands from 553 k-points that symmetry leaves distinct, and misses further points near the edges by about 1 meV.", "Each mass is that of one parabolic band with as many holes and the same conductivity or Seebeck coefficient. Those are of the holes alone, and count the undoped crystal's own among them.", "While one sign of carrier conducts, the coefficient depends on how the relaxation time changes with energy, and not on its length. The second set of values has scattering in proportion to the density of states, which in doped crystals missed measurements by more, nearly always falling short, and sometimes had the wrong sign.", "Doping only moves the Fermi level in the static crystal's bands, which is crude at 10²¹ per cm³. Phonon drag and polarons are left out, and whether the crystal can be so doped or so heated isn't calculated.", "The remaining notes are on the crystal's structure and ground state.", "The measured crystal that matches it was made under high pressure, and may be only metastable at normal pressure."], "caution": "Some of these results are doubtful; see the notes after them.", "values": {"net_doping_per_cm3": [1e+18, 1e+19, 1e+20, 1e+21], "seebeck_coefficient_microvolt_per_K": {"300 K": [58, 146, 93, 15], "600 K": [35, 93, 146, 31], "900 K": [9, 39, 150, 48]}, "seebeck_coefficient_with_scattering_by_density_of_states_microvolt_per_K": {"300 K": [-48, -31, 28, 6], "600 K": [-44, -42, 25, 14], "900 K": [-36, -34, 6, 22]}, "seebeck_coefficient_by_axis_microvolt_per_K": {"best conducting": {"300 K": [101, 153, 89, 14], "600 K": [120, 157, 144, 28], "900 K": [98, 121, 164, 43]}, "second": {"300 K": [-18, 167, 109, 19], "600 K": [-48, 52, 163, 39], "900 K": [-38, 9, 162, 58]}, "third": {"300 K": [-107, -55, 61, 20], "600 K": [-140, -168, 0, 41], "900 K": [-180, -198, -165, 65]}}, "conductivity_over_relaxation_time_1e18_per_ohm_m_s": {"300 K": [0.95, 1.5, 8.4, 49], "600 K": [2.3, 2.5, 7.9, 48], "900 K": [4.5, 4.6, 8.1, 47]}, "conductivity_over_relaxation_time_by_axis_1e18_per_ohm_m_s": {"best conducting": {"300 K": [2.0, 3.7, 19, 100], "600 K": [4.1, 5.0, 18, 100], "900 K": [7.5, 8.0, 18, 98]}, "second": {"300 K": [0.49, 0.71, 5.3, 42], "600 K": [1.7, 1.7, 5.3, 41], "900 K": [3.5, 3.4, 5.7, 40]}, "third": {"300 K": [0.32, 0.21, 0.48, 1.8], "600 K": [1.2, 0.94, 0.53, 1.8], "900 K": [2.6, 2.3, 1.1, 1.8]}}, "undoped_seebeck_coefficient_microvolt_per_K": {"300 K": 36, "600 K": 28, "900 K": 6}, "undoped_seebeck_coefficient_with_scattering_by_density_of_states_microvolt_per_K": {"300 K": -46, "600 K": -44, "900 K": -36}, "undoped_seebeck_coefficient_by_axis_microvolt_per_K": {"best conducting": {"300 K": 84, "600 K": 115, "900 K": 95}, "second": {"300 K": -56, "600 K": -60, "900 K": -44}, "third": {"300 K": -102, "600 K": -136, "900 K": -177}}, "undoped_conductivity_over_relaxation_time_1e18_per_ohm_m_s": {"300 K": 0.94, "600 K": 2.3, "900 K": 4.5}, "undoped_conductivity_over_relaxation_time_by_axis_1e18_per_ohm_m_s": {"best conducting": {"300 K": 2.0, "600 K": 4.1, "900 K": 7.4}, "second": {"300 K": 0.52, "600 K": 1.7, "900 K": 3.5}, "third": {"300 K": 0.34, "600 K": 1.2, "900 K": 2.7}}, "undoped_carriers_of_each_sign_per_cm3": {"300 K": 2.9e+18, "600 K": 1.1e+19, "900 K": 2.6e+19}, "fermi_level_below_the_valence_band_top_eV": {"300 K": [-0.02, 0.01, 0.11, 0.45], "600 K": [-0.05, -0.03, 0.09, 0.44], "900 K": [-0.07, -0.06, 0.05, 0.43]}, "conductivity_mass_in_electron_masses": {"300 K": [0.21, 0.23, 0.34, 0.57], "600 K": [0.31, 0.32, 0.37, 0.58], "900 K": [0.38, 0.38, 0.4, 0.6]}, "seebeck_mass_in_electron_masses": {"300 K": [0.45, 0.48, 0.71, 0.5], "600 K": [0.62, 0.63, 0.7, 0.52], "900 K": [0.66, 0.66, 0.68, 0.53]}, "highest_power_factor_over_relaxation_time_1e10_W_per_m_K2_s": {"300 K": 7.3, "600 K": 18, "900 K": 25}, "doping_at_that_power_factor_per_cm3": {"300 K": 1e+20, "600 K": 2e+20, "900 K": 2e+20}, "seebeck_coefficient_at_that_power_factor_microvolt_per_K": {"300 K": 90, "600 K": 125, "900 K": 126}, "with_a_coefficient_of_at_least_100_microvolt_per_K": {"highest_power_factor_over_relaxation_time_1e10_W_per_m_K2_s": {"300 K": 7.1}, "doping_at_that_power_factor_per_cm3": {"300 K": 8e+19}, "seebeck_coefficient_at_that_power_factor_microvolt_per_K": {"300 K": 101}}, "gap_of_these_bands_eV": 0.0}, "structure": {"cell": {"a": 9.199, "b": 7.343, "c": 5.747, "beta": 113.31}, "sites": [["Sr", "4i", 0.1624, 0, 0.3546], ["P", "4i", 0.4874, 0, 0.1884], ["P", "8j", 0.1406, 0.2463, 0.8215]], "relaxed_in": "r²SCAN", "starting_structure": "a measured one from the Crystallography Open Database"}, "ground_state": {"method": "r²SCAN", "program": "dft", "energy_above_hull_meV_per_atom": 0, "magnetic_order": "none"}, "notes_on_the_results": {"notes": ["The undoped crystal's own electrons and holes change the coefficient by 10 μV/K or more up to 10¹⁹ per cm³ at 300 K, up to 10²⁰ at 600 K and up to 10²⁰ at 900 K, and the second set's often at heavier doping and lower temperature too. Those values hang on the gap, and on giving electrons and holes the same relaxation time. r²SCAN can close a real gap. HSE06 gives these bands a gap of 0.31 eV.", "The bands have next to no gap or overlap, against a gap or overlap of under 0.05 eV without spin–orbit coupling. A narrow gap or an overlap can change much with the method, and these results with it.", "Within 0.3 eV of their top, the valence bands have maxima at a point near k = (0, 0, 0.47) (one valley). Here k is in the reciprocal axes of the conventional cell. Valleys with a barrier of under 15 meV between them count as one.", "If the real crystal has a gap, even HSE06 may leave it too narrow or closed, since the structure was relaxed without one, which can move the bonds that set it.", "The undoped values hang on the gap, and the coefficient above all on the assumption that electrons and holes have the same relaxation time. At 300, 600 and 900 K the two sets disagree even in its sign, so the bands alone don't settle it.", "The values without an axis are for grains of all orientations side by side. In so low a symmetry the axes are the conductivity's principal ones, which are found anew at each doping and temperature. It can conduct under 5% as well along the third as it does at best, so the coefficient there is of little use, and a few carriers of the other sign can set it.", "The highest power factor is sought among the dopings of 10¹⁷ to 10²¹ per cm³ that give the coefficient the carriers' own sign, and leave the Fermi level within 0.5 eV of the gap. At 300 K its coefficient is under 100 μV/K in size, so the carriers' own conduction of heat would leave a poor thermoelectric.", "The remaining notes are on the crystal's structure and ground state.", "The ground state's bands, in r²SCAN, touch or overlap only slightly, and that functional can close a real gap."]}, "run_times": {"this_property": ["r²SCAN+SOC single point with band energies, 4 runs (8 atoms, 5×5×5 k-mesh): from 17 s (bands at 72 k-points) to 26 s (bands at 215 k-points) on 16 vCPUs (AMD EPYC), summing to 82 s.", "BoltzTraP2, band interpolation and Boltzmann transport (8 atoms, 4 bands, 553 irreducible k-points): 24 s on 4 vCPUs (AMD EPYC).", "BoltzTraP2, band interpolation and search for valleys (8 atoms, 4 bands, 553 irreducible k-points): 20 s on 4 vCPUs (AMD EPYC).", "Together these used 25 vCPU-minutes."]}}